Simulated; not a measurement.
{"formula": "SrBeHf2N4", "space_group": "Cmcm", "property": "refractive index and optical absorption", "method": {"name": "r²SCAN by independent particles, moved to HSE06's gap, without excitons, local fields, phonons or spin–orbit coupling", "program": "dft", "known_error": "In our tests on 54 crystals with direct gaps over 1.2 eV, it missed the refractive index measured below the gap by 3% on average, while Abbe numbers were about a quarter too high, and absorption near the edge was often only half the measured."}, "notes": ["The onsets share the error of HSE06's gap. In our tests on 150 semiconductors to which it gave 1 to 4 eV, HSE06 missed the measured gap by 0.3 eV on average, and was up to about 1 eV too narrow in ionic ones.", "Coordinates of k are in the reciprocal axes of the conventional cell."], "caution": "Some of these results are doubtful; see the notes after them.", "structure": {"cell": {"a": 3.235, "b": 10.961, "c": 10.811}, "sites": [["Sr", "4c", 0, 0.0986, 0.25], ["Be", "4c", 0, 0.824, 0.25], ["Hf", "8f", 0, 0.3651, 0.0547], ["N", "4a", 0, 0, 0], ["N", "4c", 0, 0.4093, 0.25], ["N", "8f", 0, 0.2563, 0.6134]], "relaxed_in": "r²SCAN", "starting_structure": "a calculated one from the Alexandria database"}, "values": {"refractive_index_at_long_wavelengths": 2.63, "electronic_permittivity": 6.89, "refractive_index_at_589_nm": 2.84, "refractive_index_at_589_nm_by_polarisation": {"along a": 3.0, "along b": 2.77, "along c": 2.73}, "birefringence_at_long_wavelengths": 0.122, "birefringence_at_589_nm": 0.265, "abbe_number": null, "onset_of_direct_absorption_at_1_per_μm_eV": 2.4, "onset_above_band_gap_eV": 0.84, "onset_of_direct_absorption_at_10_per_μm_eV": 3.07, "direct_absorption_at_589_nm_per_μm": 0.033, "efficiency_of_an_ideal_solar_cell_0.5_μm_thick_by_direct_absorption_percent": 9.2}, "ground_state": {"method": "r²SCAN", "program": "dft", "energy_above_hull_meV_per_atom": 0, "magnetic_order": "none"}, "notes_on_the_results": {"notes": ["Every transition is moved up by 0.63 eV, which makes the least direct gap 1.87 eV, as in HSE06. The band gap in HSE06 is 1.56 eV, and without phonons nothing is absorbed between the two.", "The transition across r²SCAN's least direct gap, at a point near k = (0, 1, 0.17), is forbidden or nearly so: its Kane energy 2|p|²/m is under 0.01 eV. The first transition at that point whose mean Kane energy is 1 eV or more lies 0.63 eV higher.", "Direct absorption that is under 1 per μm, but can still matter in a thick piece, begins at the least direct gap of 1.87 eV.", "Some polarisation reaches 1 per μm at 2.38 eV, and at 2.60 eV all of them do, a spread of 0.22 eV. By axis, it is first reached at 2.39 eV along a, 2.60 eV along b and 2.49 eV along c.", "Up to 9 eV, the mean ε₂, smoothed by 0.1 eV, has a peak of 8.0 at 5.4 eV.", "Light of 589 nm lies above the direct gap, so the index there is the real part of a complex one, which we haven't tested and which can change fast with the wavelength. The mean index rises by 0.2253 from 656 to 486 nm, for an Abbe number of 8.2, which doesn't count, since the crystal absorbs at or near those wavelengths.", "Sunlight (AM1.5G) offers 26.9 mA/cm² above the band gap of 1.56 eV, of which a film 500 nm thick on a mirror, with no reflection at its front, absorbs 8.2 by direct transitions. With only the radiative loss of a perfect absorber with that gap, a film's efficiency would be 9.2%. With so indirect a gap a real film also absorbs with a phonon's help, as silicon does, and could be far more efficient.", "The remaining notes are on the crystal's structure and ground state.", "At its size, the gap in r²SCAN is typically 20 to 40% too narrow, by our tests, and can be under half the real one."]}, "run_times": {"this_property": ["HSE06 single point with band energies (16 atoms, 96 k-points, bands at 2 k-points): 67 s on 16 vCPUs (Intel Xeon).", "r²SCAN single point with independent-particle optics (16 atoms, 192 k-points, 158 bands, k·p interpolation between the k-points): 3.8 min on 4 vCPUs (Intel Xeon).", "r²SCAN single point with independent-particle optics (16 atoms, 192 k-points, 1 k-point for the optics, 51 empty bands): 66 s on 4 vCPUs (Intel Xeon).", "Together these used 37 vCPU-minutes."]}}